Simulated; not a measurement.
{"subject": "GaN with Zn on 1.39% of the Ga sites (6.1×10²⁰ cm⁻³)", "series": ["Dopants on 1.39% of the Ga sites of GaN (6.1×10²⁰ cm⁻³)", "Zn on Ga in GaN"], "host": {"name": "GaN", "space_group": "P6_3mc", "conventional_vectors_ang": {"a": [1.592, 2.757, 0.0], "b": [1.592, -2.757, 0.0], "c": [0.0, 0.0, -5.184]}, "about": "Its lattice was relaxed beforehand in our DFT code, with r²SCAN.", "conduction_edge_at": "Γ", "valence_edge_at": "Γ"}, "cell": {"about": "One neutral dopant in a periodic cell with the undoped lattice, so the dopants form an ordered array, all of them substitutional, with no pairs, clusters or compensating defects. It doesn't show whether so much can be dissolved, or how much of it would be active in a real sample. In particular, one neutral dopant can't form a negative DX centre by taking another's electron.", "formula": "Ga71N72Zn", "nearest_dopants_apart_ang": 11.0, "vectors_ang": [[0.0, 11.029, 0.0], [-9.552, 5.515, 0.0], [0.0, 0.0, 15.553]]}, "structure": {"method": "r²SCAN in VASP 6.6.1 (our patched build), on a k-mesh of 3×3×3, through Γ, with our own optimiser. PBEsol first relaxed 6 starts with no symmetry in a cell of 72 atoms: the dopant on its site, with its neighbours moved out or in, with a bond broken in either of two ways, and shaken. r²SCAN then relaxed the lowest few there, each with the symmetry that it nearly had, and the best once more with no symmetry and a bond stretched. The lowest, and up to three others that might be lower at this concentration, were then relaxed in this cell. A form with less symmetry is taken only if it's lower by about 0.03 eV. In r²SCAN, a dopant whose valence differs from the replaced atom's began with a moment, and unless one is given lost it, or was lower without it. A hybrid's own relaxation, which wasn't run, might trap a carrier that this leaves free.", "site": "Ga site, beside 4 N", "point_group": "3m", "keeps_the_site's_symmetry": true, "dopant's_move_ang": 0.01, "bonds_ang": ["N 2.005", "N 2.010", "N 2.010", "N 2.010"], "the_replaced_atom's_bonds_ang": ["N 1.946", "N 1.946", "N 1.946", "N 1.954"], "atoms_near_the_dopant_ang": ["Zn 0.000 0.000 0.000", "N 0.000 0.000 2.005", "N 0.000 1.894 -0.673", "N -1.640 -0.947 -0.673", "N 1.640 -0.947 -0.673", "Ga 0.000 1.827 2.582", "Ga -1.582 -0.914 2.582", "Ga 1.582 -0.913 2.582", "Ga -1.582 2.752 -0.013", "Ga 1.582 2.752 -0.013", "Ga -1.592 -2.746 -0.013", "Ga 1.592 -2.746 -0.013", "Ga 3.175 -0.006 -0.013", "Ga -3.175 -0.006 -0.013", "Ga 0.000 1.839 -2.593", "Ga -1.593 -0.919 -2.593", "Ga 1.593 -0.920 -2.593", "N 0.000 0.000 -3.245", "N -1.592 2.758 1.943", "N 3.185 -0.001 1.943", "N 1.592 2.758 1.943", "N -1.593 -2.757 1.943", "N -3.185 -0.001 1.943", "N 1.593 -2.757 1.943", "N 3.184 1.838 -0.650", "N 0.000 -3.677 -0.650", "N -3.184 1.838 -0.650"]}, "lattice_strain": {"method": "r²SCAN in VASP 6.6.1 (our patched build): the doped cell's stress, less the undoped cell's and corrected for the plane waves' cutoff and the forces left on its atoms, over the host's stiffness. This is the strain that would free the cell, to first order, averaged over the dopant's orientations. It includes the free carriers' own effect. The bands below are at the undoped lattice, and the gap's further change is the undoped host's under this strain, in r²SCAN.", "known_error": "Against measured lattices, for 17 dopants in Si, Ge, diamond, GaAs, GaSb and two oxides, the median error in the strain over the dopants' density was 0.25 Å³, or 9%, with every sign right, which passed our check. In those oxides, Nb's in SrTiO₃ was 1% too large, and Sn's in In₂O₃ 37% too small. It has no layered host.", "mean_linear_strain_percent": 0.023, "by_axis_percent": {"across c": 0.002, "along c": 0.066}, "linear_strain_over_the_dopants'_density_ang3": 0.38, "gap's_further_change_eV": -0.007}, "bands": {"method": "Each method is a self-consistent run in VASP 6.6.1 (our patched build) on the structure above, with a Gaussian smearing of 0.08 eV and no spin–orbit coupling. Our own script unfolds its orbitals by projecting them on the host's Bloch states. A doped cell's band edge is where most of the weight of the host's edge state has gone, so the dopant's own states may lie in the gap beyond it. Where the dopant splits degenerate states, an edge or valley is the mean of those that fold onto one k-point of the cell. Changes are from the same cell with no dopant, and an edge's own shift is against the mean potential at the cores of the host's atoms beyond the dopant's neighbours. A share on an atom is that of the weight within all the atoms' spheres. Carriers count as free where over half of their orbital (or 35%, if that gives a whole number of them) lies on the host's few states nearest the edge, or nearly all on its nearest dozen, and the edge itself holds some. Two filled orbitals that share one such state evenly count as one. The plane waves reach 430 eV, with the PAW files Ga_d_GW, N_GW and Zn_GW. The undoped host's Fermi surface for that many carriers comes from fine k-meshes of its primitive cell, in the same method, at 0 K, and gives the rigid bands' values. The unfolded band's shift and slope at 2 pairs of k-points then give the values with the dopant, and those with the same carriers in a uniform background in its place. Those points lie away from the array's Bragg planes, on HSE06's surface for the nearest of 0.5, 1, 2 or 3 carriers in the cell. An ordered array also slows an orbital just by mixing in the host's states that it folds nearby, as a random alloy wouldn't. So the slope is divided by that which the same mixture of up to 14 of the nearest would have in the rigid bands. The Fermi level and the edges keep the array's repulsion between those states, except among nearly level ones, whose mean is taken. The optical mass is ne²/ε₀ωp², with ωp unscreened, so a measured plasma edge lies lower by about √ε∞. It has no enhancement by phonons. None of these functionals has the carriers' dynamical screening, which narrows a real doped crystal's gap, and only the hybrid has part of their exchange. The absorption edge is the lowest vertical transition that the carriers don't block, whether or not it's allowed, with no excitons or band tails. The band that holds no carriers is taken to shift as its edge does. The array folds host states near the valence edge onto each other, and the dopant's self-consistent potential mixes them. The scattering potential is the root-mean-square matrix element between those that first become nearly level, about 0.08 eV from the edge and 0.40 Å⁻¹ apart, times the cell's volume. Where a second band is nearly level at the same wavevector, the mean includes the element with it too, which may be zero by symmetry. In the Born approximation the rate of scattering between them goes as its square. It isn't a mobility, and says nothing of scattering between other states. It's left out where the dopant mixes them strongly with further levels.", "known_error": "The masses missed our check against measured plasma energies: for 10 pairs of host and dopant, HSE06's median error was 32%, and the meta-GGAs' 19 to 34%. In HSE06, Mo in In₂O₃ got no mass, and counts as a miss. P in Ge was within 1%, Sn in In₂O₃ about 10% too light, C in GaAs 45% too heavy, and Nb in SrTiO₃ 65% too light. Two labs' masses for Al in ZnO themselves differ by a factor of 1.8. The rise of the absorption edge, or of the Fermi level over the valence edge, missed our check: for 10 donors in oxides and GaN, HSE06's was always above the measured one, by a median of 0.24 eV, or 82%, and the meta-GGAs' by 0.23 to 0.29 eV. It had the right order in 39 of the 41 pairs of one lab's samples that differ by over 0.05 eV. The gap's narrowing by carriers missed our check: for Si in β-Ga₂O₃ and Zn in GaAs, HSE06 gave only about 12% of that inferred from measurements, and the meta-GGAs about 5%. In our tests on F in ZnO and Al in Si, a cutoff of 620 eV with finer grids moved the meta-GGAs' change of gap, Fermi level and mass by at most 1%. For Al in 54 atoms of Si, a finer k-mesh moved HSE06's by 3%, 1% and under 1%. The array's shape matters. For 147 dopants in two shapes of cell, scaled to one concentration, r²SCAN's change of gap differed by a median of 0.012 eV (28% of it), and for one in ten by over 0.04 eV, or more than its own size. Between two shapes of cell, for 120 donors and acceptors in r²SCAN, the dopant's effect on the Fermi level differed by a median of 0.006 eV (2% of its depth), and for one in ten by over 0.04 eV (9%). Its effect on the mass differed by under 4% of the mass for nine in ten. ", "r²SCAN, a meta-GGA": {"k_mesh": "3×3×3, through Γ", "spin": "It was started with a moment, and lost it.", "outcome": "Each dopant gives 1 free hole to the host's valence band, or 6.1×10²⁰ cm⁻³.", "undoped_gap_eV": 2.326, "gap_change_eV": -0.061, "conduction_edge": {"shift_eV": 0.035, "weight_kept_percent": 100, "on_the_dopant_percent": 0.4}, "valence_edge": {"shift_eV": 0.096, "weight_kept_percent": 80, "on_the_dopant_percent": 4.2, "split_between": [{"shift_eV": -0.176, "weight_percent": 17}, {"shift_eV": 0.096, "weight_percent": 80}]}, "free_holes": {"with_the_dopant": {"fermi_level_below_the_valence_edge_eV": 0.075, "fermi_level_below_the_conduction_edge_eV": 2.34, "absorption_edge's_rise_eV": 0.072, "optical_mass_in_electron_masses": 1.71, "unscreened_plasma_energy_eV": 0.701}, "undoped_in_a_uniform_background": {"gap_change_eV": 0.015, "fermi_level_below_the_valence_edge_eV": 0.103, "absorption_edge's_rise_eV": 0.176, "optical_mass_in_electron_masses": 1.48, "unscreened_plasma_energy_eV": 0.755}, "undoped_with_rigid_bands": {"fermi_level_below_the_valence_edge_eV": 0.103, "absorption_edge's_rise_eV": 0.162, "optical_mass_in_electron_masses": 1.47, "optical_mass_by_axis": {"across c": 1.45, "along c": 1.53}, "unscreened_plasma_energy_eV": 0.756, "states_at_the_fermi_level_per_eV_cm3": 9.5e+21}, "rigid_bands'_change_with_spin_orbit_coupling": {"fermi_level's_depth_eV": 0.002, "optical_mass_percent": 0}}, "band_at_the_fermi_surface": {"slope_over_the_undoped_band's": 0.86, "at_each_pair_of_k_points": [0.85, 0.87], "with_only_the_seven_nearest_put_down_to_the_array": 0.8, "with_the_array's_own_slowing": 0.63, "weight_kept_percent": 61, "on_the_dopant_percent": 5.6, "mostly_in_its_shell": "d", "on_the_replaced_atom_when_undoped_percent": 0.3}, "notes": ["The mass with the dopant is rough, and may change much with the cell, since the band keeps only 61% of its weight at the sampled k-points."]}, "TASK, a meta-GGA made for band gaps": {"k_mesh": "3×3×3, through Γ", "spin": "It was started with a moment, and lost it.", "outcome": "Each dopant gives 1 free hole to the host's valence band, or 6.1×10²⁰ cm⁻³.", "undoped_gap_eV": 2.982, "gap_change_eV": -0.069, "conduction_edge": {"shift_eV": 0.034, "weight_kept_percent": 100, "on_the_dopant_percent": 0.3}, "valence_edge": {"shift_eV": 0.103, "weight_kept_percent": 79, "on_the_dopant_percent": 4.6, "split_between": [{"shift_eV": -0.178, "weight_percent": 18}, {"shift_eV": 0.105, "weight_percent": 79}]}, "free_holes": {"with_the_dopant": {"fermi_level_below_the_valence_edge_eV": 0.075, "fermi_level_below_the_conduction_edge_eV": 2.988, "absorption_edge's_rise_eV": 0.063, "optical_mass_in_electron_masses": 1.67, "unscreened_plasma_energy_eV": 0.71}, "undoped_in_a_uniform_background": {"gap_change_eV": 0.018, "fermi_level_below_the_valence_edge_eV": 0.105, "absorption_edge's_rise_eV": 0.183, "optical_mass_in_electron_masses": 1.43, "unscreened_plasma_energy_eV": 0.767}, "undoped_with_rigid_bands": {"fermi_level_below_the_valence_edge_eV": 0.106, "absorption_edge's_rise_eV": 0.165, "optical_mass_in_electron_masses": 1.43, "optical_mass_by_axis": {"across c": 1.41, "along c": 1.47}, "unscreened_plasma_energy_eV": 0.768, "states_at_the_fermi_level_per_eV_cm3": 9.2e+21}}, "band_at_the_fermi_surface": {"slope_over_the_undoped_band's": 0.86, "at_each_pair_of_k_points": [0.84, 0.86], "with_only_the_seven_nearest_put_down_to_the_array": 0.79, "with_the_array's_own_slowing": 0.62, "weight_kept_percent": 61, "on_the_dopant_percent": 6.1, "mostly_in_its_shell": "d", "on_the_replaced_atom_when_undoped_percent": 0.3}, "notes": ["The mass with the dopant is rough, and may change much with the cell, since the band keeps only 60% of its weight at the sampled k-points."]}, "LAK, a meta-GGA made for gaps and bonding": {"k_mesh": "3×3×3, through Γ", "spin": "It was started with a moment, and lost it.", "outcome": "Each dopant gives 1 free hole to the host's valence band, or 6.1×10²⁰ cm⁻³.", "undoped_gap_eV": 2.699, "gap_change_eV": -0.066, "conduction_edge": {"shift_eV": 0.035, "weight_kept_percent": 100, "on_the_dopant_percent": 0.4}, "valence_edge": {"shift_eV": 0.101, "weight_kept_percent": 78, "on_the_dopant_percent": 4.7, "split_between": [{"shift_eV": -0.167, "weight_percent": 19}, {"shift_eV": 0.105, "weight_percent": 78}]}, "free_holes": {"with_the_dopant": {"fermi_level_below_the_valence_edge_eV": 0.072, "fermi_level_below_the_conduction_edge_eV": 2.705, "absorption_edge's_rise_eV": 0.056, "optical_mass_in_electron_masses": 1.76, "unscreened_plasma_energy_eV": 0.692}, "undoped_in_a_uniform_background": {"gap_change_eV": 0.014, "fermi_level_below_the_valence_edge_eV": 0.103, "absorption_edge's_rise_eV": 0.174, "optical_mass_in_electron_masses": 1.49, "unscreened_plasma_energy_eV": 0.751}, "undoped_with_rigid_bands": {"fermi_level_below_the_valence_edge_eV": 0.103, "absorption_edge's_rise_eV": 0.16, "optical_mass_in_electron_masses": 1.49, "optical_mass_by_axis": {"across c": 1.46, "along c": 1.55}, "unscreened_plasma_energy_eV": 0.752, "states_at_the_fermi_level_per_eV_cm3": 9.6e+21}}, "band_at_the_fermi_surface": {"slope_over_the_undoped_band's": 0.85, "at_each_pair_of_k_points": [0.84, 0.86], "with_only_the_seven_nearest_put_down_to_the_array": 0.78, "with_the_array's_own_slowing": 0.61, "weight_kept_percent": 60, "on_the_dopant_percent": 6.2, "mostly_in_its_shell": "d", "on_the_replaced_atom_when_undoped_percent": 0.3}, "notes": ["The mass with the dopant is rough, and may change much with the cell, since the band keeps only 59% of its weight at the sampled k-points."]}, "no_result": {"HSE06": "It wasn't run in this cell."}}, "run_times": ["PBEsol relaxation of a doped cell in VASP, 6 runs (72 atoms): 187 to 349 s each on 8 vCPUs (AMD EPYC, Intel Xeon).", "r²SCAN relaxation of a doped cell in VASP, 5 runs (72 to 144 atoms): 1,745 to 10,129 s each on 32 vCPUs (AMD EPYC, Intel Xeon).", "r²SCAN bands of the doped cell in VASP, 2 runs (144 atoms): 3,059 to 6,324 s each on 32 vCPUs (AMD EPYC).", "r²SCAN bands of the undoped cell in VASP (144 atoms): 1,414 s on 32 vCPUs (AMD EPYC).", "r²SCAN bands of the undoped cell with carriers in a uniform background in VASP (144 atoms): 1,604 s on 32 vCPUs (AMD EPYC).", "TASK bands of the doped cell in VASP (144 atoms): 6,354 s on 32 vCPUs (AMD EPYC).", "TASK bands of the undoped cell in VASP (144 atoms): 2,579 s on 32 vCPUs (AMD EPYC).", "TASK bands of the undoped cell with carriers in a uniform background in VASP (144 atoms): 1,938 s on 32 vCPUs (AMD EPYC).", "LAK bands of the doped cell in VASP (144 atoms): 5,750 s on 32 vCPUs (Intel Xeon).", "LAK bands of the undoped cell in VASP (144 atoms): 2,395 s on 32 vCPUs (AMD EPYC).", "LAK bands of the undoped cell with carriers in a uniform background in VASP (144 atoms): 2,422 s on 32 vCPUs (Intel Xeon).", "r²SCAN stress of the doped cell in VASP (144 atoms): 7,663 s on 32 vCPUs (AMD EPYC).", "r²SCAN stress of the undoped cell in VASP (144 atoms): 1,853 s on 32 vCPUs (AMD EPYC)."]}